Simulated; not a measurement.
{"material": "amorphous Sn₀.₇Al₀.₃O₁.₈₅ on InGaAs₂", "family": "amorphous insulators on silicon, germanium and other cubic channels", "design": {"channel": "InGaAs2", "host": "Sn", "guest": "Al", "share": 0.3, "nitrogen": 0}, "what": "one periodic stack of amorphous Sn₀.₇Al₀.₃O₁.₈₅ and InGaAs₂(001), with two interfaces", "formula": "Al16Ga24In24Sn38As40O112", "method": "A stack is periodic, with two abrupt interfaces on InGaAs₂(001), and has no native oxide, interlayer, hydrogen or fixed charge. Both of the channel's faces end in Ga and In. The insulator has just enough extra anions to take the electrons of the faces' cut bonds. The channel is an unstrained, ordered cell of eight atoms, and not a random alloy. The insulator was melted and quenched between the faces by the learned potential PET-MAD, with every mass set to 25 u, under restraints that keep the channel whole, its back bonds free of anions, the anions apart and the film unpolarised. Then r²SCAN relaxed it for up to about eight steps at one k-point, with the channel's inner planes held, and lined up the two sides by the potentials at their atoms. The insulator's edges are medians over 6 cells of the glass alone, which PET-MAD quenched and r²SCAN relaxed. They are from PBE0 with 1/ε∞ of exact exchange, in one snapshot of PET-MAD's zero-point and 300 K vibrations. The channel's edges are HSE06's at r²SCAN's lattice, with the valence edge raised as spin–orbit coupling raises r²SCAN's. The code is our DFT code, but for the channel's lattice and spin–orbit shift and the glass's ε∞, which are VASP's.", "check_against_measurements": {"summary": "This method failed its check, against internal photoemission from one group on 12 channels and photoemission from seven groups on silicon. Between channels, a change in the insulator's conduction edge over the channel's valence edge was 0.68 eV off (root mean square), where 0.5 was allowed and predicting no change gives 0.70. A change of insulator was 0.69 eV off for electrons, against 0.64, and 0.87 for holes, against 0.92. Without silica, both were about twice as far off as predicting no change. Against internal photoemission, the conduction edges of insulators other than silica lay 0.5 eV too low on silicon, on average, and 0.5 eV too high on germanium. Barriers for holes were 0.7 eV too high on average, and Al₂O₃'s and HfO₂'s on silicon 0.9 to 2.3 eV too high. Nine of the alloy channels weren't compared, SiGe among them. The channel's gap, which the barrier for electrons subtracts, is unchecked, as are the density, the permittivity and the bonds.", "properties": {}}, "caveats": ["The potential feels no long-range field, and it sets where the ions near the interface end up, and so the interface's dipole. Melting eight pairs again in r²SCAN moved their mean barriers by up to 0.7 eV, and the standard errors leave that out.", "A stack has a gap if r²SCAN gives it over 0.3 eV at its one k-point. The others are averaged in, and the mean is unsound if they are the majority.", "By our own rule, a cell is partly crystallised if its cations' strongest Bragg peak is over half a perfect crystal's. Glassy ones have 0.15 to 0.4 of it, and some lie between.", "The hybrid's gaps of these glasses can miss those of real films by about 2 eV either way. Silica's is 9.9 eV against a measured 8.9 (Afanas'ev and Stesmans, 2000)."], "this_stack": {"electron_barrier_ev": null, "hole_barrier_ev": null, "r2scan_gap_at_one_k_point_ev": 0.254}, "mean_of_all_stacks": {"electron_barrier_ev": null, "hole_barrier_ev": null, "percent_with_a_gap": 40.0}, "partly_crystallised": false, "strongest_bragg_peak_of_the_cations": 0.15, "mean_atom_of_the_channel_faces": {"bonds_to_insulator_anions": 2.438, "bonds_to_insulator_cations": 0.188, "bonds_along_the_face": 0.0, "share_with_under_four_bonds": 0.0}, "largest_force_left_ev_angstrom": 0.119, "quench_ps": 14.4, "structure_from_learned_potential": {"lattice_angstrom": [[11.782, 0.0, 0.0], [0.0, 11.782, 0.0], [0.0, 0.0, 32.367]], "sites_fractional": [["Ga", 0.9823, 0.9842, 0.4511], ["In", 0.2851, 0.2655, 0.4439], ["Ga", 0.0248, 0.5202, 0.4642], ["In", 0.2375, 0.7282, 0.4493], ["Ga", 0.5553, 0.9914, 0.4557], ["In", 0.7359, 0.2363, 0.4636], ["Ga", 0.4964, 0.5233, 0.4644], ["In", 0.7272, 0.7455, 0.4573], ["As", 0.1156, 0.3791, 0.4131], ["As", 0.4108, 0.1196, 0.4075], ["As", 0.1138, 0.8729, 0.4081], ["As", 0.3882, 0.6215, 0.4064], ["As", 0.6179, 0.383, 0.4174], ["As", 0.8908, 0.1415, 0.4121], ["As", 0.6284, 0.8696, 0.4008], ["As", 0.889, 0.6262, 0.4168], ["Ga", 0.003, 0.2571, 0.3649], ["In", 0.2569, 0.0048, 0.3652], ["Ga", 0.9975, 0.7467, 0.3648], ["In", 0.2481, 0.4989, 0.364], ["Ga", 0.5073, 0.2582, 0.3649], ["In", 0.7621, 0.0125, 0.3642], ["Ga", 0.4976, 0.7499, 0.3623], ["In", 0.7546, 0.4987, 0.3682], ["As", 0.1151, 0.125, 0.3185], ["As", 0.385, 0.375, 0.3185], ["As", 0.1151, 0.625, 0.3185], ["As", 0.385, 0.875, 0.3185], ["As", 0.6151, 0.125, 0.3185], ["As", 0.885, 0.375, 0.3185], ["As", 0.6151, 0.625, 0.3185], ["As", 0.885, 0.875, 0.3185], ["Ga", 0.0, 0.0, 0.273], ["In", 0.25, 0.25, 0.273], ["Ga", 0.0, 0.5, 0.273], ["In", 0.25, 0.75, 0.273], ["Ga", 0.5, 0.0, 0.273], ["In", 0.75, 0.25, 0.273], ["Ga", 0.5, 0.5, 0.273], ["In", 0.75, 0.75, 0.273], ["As", 0.1151, 0.375, 0.2275], ["As", 0.385, 0.125, 0.2275], ["As", 0.1151, 0.875, 0.2275], ["As", 0.385, 0.625, 0.2275], ["As", 0.6151, 0.375, 0.2275], ["As", 0.885, 0.125, 0.2275], ["As", 0.6151, 0.875, 0.2275], ["As", 0.885, 0.625, 0.2275], ["Ga", 0.0, 0.25, 0.182], ["In", 0.25, 0.0, 0.182], ["Ga", 0.0, 0.75, 0.182], ["In", 0.25, 0.5, 0.182], ["Ga", 0.5, 0.25, 0.182], ["In", 0.75, 0.0, 0.182], ["Ga", 0.5, 0.75, 0.182], ["In", 0.75, 0.5, 0.182], ["As", 0.1151, 0.125, 0.1365], ["As", 0.385, 0.375, 0.1365], ["As", 0.1151, 0.625, 0.1365], ["As", 0.385, 0.875, 0.1365], ["As", 0.6151, 0.125, 0.1365], ["As", 0.885, 0.375, 0.1365], ["As", 0.6151, 0.625, 0.1365], ["As", 0.885, 0.875, 0.1365], ["Ga", 0.0034, 0.0016, 0.0898], ["In", 0.2571, 0.241, 0.09], ["Ga", 0.001, 0.496, 0.0902], ["In", 0.2592, 0.7407, 0.0893], ["Ga", 0.5063, 0.999, 0.0908], ["In", 0.7521, 0.2477, 0.0878], ["Ga", 0.5026, 0.5016, 0.0897], ["In", 0.7529, 0.7437, 0.0893], ["As", 0.1229, 0.3706, 0.0466], ["As", 0.4021, 0.1279, 0.0434], ["As", 0.1345, 0.8816, 0.0473], ["As", 0.3944, 0.6204, 0.0397], ["As", 0.6278, 0.3942, 0.0439], ["As", 0.893, 0.1262, 0.0409], ["As", 0.609, 0.8681, 0.0445], ["As", 0.8955, 0.6237, 0.0444], ["Ga", 0.9972, 0.2871, 0.9939], ["In", 0.2949, 0.9759, 0.9986], ["Ga", 0.0386, 0.7429, 0.0027], ["In", 0.2586, 0.4862, 0.9971], ["Ga", 0.5093, 0.2757, 0.9992], ["In", 0.7868, 0.9539, 0.0061], ["Ga", 0.4955, 0.7587, 0.9882], ["In", 0.7442, 0.5374, 0.992], ["O", 0.5321, 0.5838, 0.6302], ["O", 0.0557, 0.5037, 0.8738], ["O", 0.1879, 0.2037, 0.7651], ["Sn", 0.8496, 0.2156, 0.5748], ["O", 0.4907, 0.3838, 0.584], ["Sn", 0.4811, 0.7872, 0.5186], ["O", 0.2677, 0.02, 0.7309], ["O", 0.3683, 0.6002, 0.5818], ["O", 0.6352, 0.6369, 0.8857], ["Al", 0.816, 0.8225, 0.843], ["Sn", 0.0566, 0.0612, 0.5493], ["O", 0.3895, 0.3916, 0.4688], ["O", 0.4102, 0.0336, 0.9461], ["Al", 0.1977, 0.3555, 0.754], ["O", 0.3457, 0.3559, 0.7382], ["Sn", 0.5867, 0.659, 0.6853], ["O", 0.1079, 0.0703, 0.8788], ["O", 0.0293, 0.2275, 0.5495], ["O", 0.2999, 0.2084, 0.5056], ["O", 0.5686, 0.6971, 0.5615], ["O", 0.145, 0.6076, 0.4858], ["O", 0.521, 0.3112, 0.8868], ["O", 0.4726, 0.1882, 0.5515], ["O", 0.0129, 0.0115, 0.7801], ["O", 0.2158, 0.4312, 0.8002], ["O", 0.564, 0.4377, 0.8071], ["O", 0.0669, 0.9659, 0.6027], ["O", 0.1169, 0.6097, 0.9785], ["O", 0.3891, 0.9006, 0.5599], ["Sn", 0.2009, 0.5466, 0.8498], ["Sn", 0.0564, 0.9627, 0.8368], ["O", 0.5287, 0.0453, 0.6178], ["O", 0.4074, 0.5785, 0.7707], ["O", 0.868, 0.8377, 0.7912], ["O", 0.5891, 0.0519, 0.8848], ["Sn", 0.4584, 0.3433, 0.6915], ["Al", 0.7949, 0.16, 0.7218], ["O", 0.4163, 0.9585, 0.4828], ["O", 0.3923, 0.7956, 0.7581], ["O", 0.1979, 0.909, 0.8127], ["Sn", 0.7023, 0.3599, 0.798], ["O", 0.4017, 0.2035, 0.6485], ["O", 0.942, 0.1883, 0.7192], ["Sn", 0.7395, 0.7106, 0.5664], ["O", 0.7758, 0.3019, 0.5234], ["O", 0.9054, 0.629, 0.9189], ["Sn", 0.8354, 0.7773, 0.6611], ["O", 0.2112, 0.4362, 0.9355], ["O", 0.414, 0.0461, 0.8176], ["Sn", 0.0007, 0.2746, 0.6683], ["O", 0.1999, 0.5606, 0.7265], ["O", 0.8997, 0.3813, 0.5834], ["O", 0.5608, 0.6732, 0.4737], ["O", 0.7244, 0.2837, 0.7416], ["O", 0.6136, 0.8786, 0.4971], ["Sn", 0.1844, 0.474, 0.6701], ["O", 0.3536, 0.4588, 0.6603], ["O", 0.9328, 0.1574, 0.6259], ["Sn", 0.3509, 0.3484, 0.9111], ["Al", 0.5669, 0.0533, 0.7201], ["O", 0.7635, 0.402, 0.8545], ["Sn", 0.4874, 0.168, 0.8526], ["Al", 0.831, 0.4395, 0.5386], ["O", 0.8521, 0.8004, 0.7203], ["O", 0.2293, 0.0517, 0.5623], ["O", 0.4187, 0.7169, 0.6777], ["Sn", 0.3951, 0.3491, 0.5309], ["O", 0.7338, 0.464, 0.9324], ["O", 0.2435, 0.6879, 0.8889], ["O", 0.7359, 0.545, 0.5517], ["O", 0.0273, 0.5569, 0.6663], ["Al", 0.2911, 0.6611, 0.7578], ["O", 0.8755, 0.7046, 0.6056], ["Sn", 0.9339, 0.8118, 0.9241], ["Al", 0.2873, 0.0488, 0.9122], ["O", 0.0273, 0.2146, 0.9478], ["O", 0.8489, 0.3526, 0.6697], ["Sn", 0.5445, 0.2295, 0.6085], ["O", 0.9736, 0.6272, 0.7582], ["O", 0.2236, 0.6723, 0.8084], ["O", 0.4564, 0.7783, 0.8396], ["Sn", 0.3353, 0.8672, 0.7063], ["O", 0.3474, 0.4616, 0.8632], ["O", 0.6428, 0.1863, 0.8173], ["Sn", 0.5422, 0.8015, 0.7887], ["O", 0.9412, 0.4225, 0.9716], ["O", 0.879, 0.0645, 0.5435], ["O", 0.1146, 0.3566, 0.7083], ["Al", 0.6458, 0.743, 0.9213], ["O", 0.4818, 0.1749, 0.7305], ["Sn", 0.0574, 0.6675, 0.6173], ["Sn", 0.7787, 0.5596, 0.8791], ["O", 0.535, 0.8354, 0.9352], ["O", 0.7962, 0.2087, 0.8989], ["O", 0.6145, 0.2308, 0.9619], ["Sn", 0.6771, 0.3147, 0.9143], ["Sn", 0.0982, 0.0856, 0.7311], ["O", 0.8246, 0.9996, 0.8481], ["Al", 0.9911, 0.0224, 0.6497], ["Al", 0.5171, 0.5471, 0.5749], ["Al", 0.4105, 0.053, 0.6515], ["O", 0.7703, 0.823, 0.9006], ["O", 0.2035, 0.7726, 0.7259], ["O", 0.8534, 0.9465, 0.6423], ["O", 0.6697, 0.8607, 0.8251], ["Al", 0.377, 0.6048, 0.6387], ["O", 0.5807, 0.9684, 0.7642], ["O", 0.0198, 0.7765, 0.6627], ["O", 0.6863, 0.9995, 0.954], ["O", 0.2343, 0.4246, 0.5424], ["O", 0.6378, 0.6774, 0.972], ["O", 0.6007, 0.3102, 0.6597], ["O", 0.6888, 0.0832, 0.6884], ["Al", 0.0546, 0.0825, 0.9301], ["O", 0.0803, 0.5606, 0.5705], ["O", 0.8415, 0.9288, 0.4638], ["O", 0.4705, 0.9702, 0.6918], ["O", 0.9941, 0.9682, 0.7044], ["O", 0.7122, 0.8973, 0.5753], ["O", 0.6394, 0.7123, 0.7482], ["O", 0.3973, 0.2639, 0.8108], ["O", 0.8066, 0.7727, 0.5158], ["O", 0.4897, 0.4998, 0.5218], ["Sn", 0.2952, 0.8055, 0.8432], ["O", 0.9281, 0.9947, 0.9296], ["Al", 0.2378, 0.7881, 0.9311], ["O", 0.7028, 0.1539, 0.597], ["Sn", 0.234, 0.6072, 0.5428], ["O", 0.662, 0.0842, 0.485], ["Sn", 0.8136, 0.6743, 0.7667], ["O", 0.3341, 0.1842, 0.8903], ["O", 0.3321, 0.8032, 0.9743], ["Sn", 0.6969, 0.0242, 0.8067], ["O", 0.0936, 0.807, 0.9466], ["O", 0.399, 0.3609, 0.9703], ["Sn", 0.7758, 0.0471, 0.9051], ["O", 0.8115, 0.6652, 0.8307], ["O", 0.3001, 0.9445, 0.6469], ["O", 0.082, 0.0025, 0.4941], ["O", 0.9628, 0.452, 0.5103], ["O", 0.2786, 0.9023, 0.8958], ["O", 0.1871, 0.0453, 0.9529], ["O", 0.2218, 0.6274, 0.6412], ["Sn", 0.7376, 0.4366, 0.7022], ["Sn", 0.0681, 0.6734, 0.7132], ["O", 0.1049, 0.128, 0.6697], ["O", 0.6664, 0.8123, 0.6535], ["O", 0.7993, 0.044, 0.7573], ["O", 0.5709, 0.4837, 0.7076], ["Al", 0.5439, 0.985, 0.9326], ["Sn", 0.3729, 0.0634, 0.5286], ["Sn", 0.3509, 0.1367, 0.7705], ["Sn", 0.4014, 0.4326, 0.7986], ["Sn", 0.0407, 0.5126, 0.935], ["Al", 0.9039, 0.9281, 0.7492], ["O", 0.8918, 0.8149, 0.9843], ["O", 0.9709, 0.8327, 0.8631], ["O", 0.7746, 0.4946, 0.7613], ["O", 0.7538, 0.6097, 0.6813], ["Sn", 0.7619, 0.9541, 0.5181], ["O", 0.1102, 0.3617, 0.6267], ["Sn", 0.6895, 0.9892, 0.6298], ["O", 0.1632, 0.7577, 0.5748], ["Sn", 0.0705, 0.3881, 0.5656], ["Sn", 0.2356, 0.9016, 0.5926], ["O", 0.3275, 0.7181, 0.5066]]}, "structure_after_r2scan": {"lattice_angstrom": [[11.782, 0.0, 0.0], [0.0, 11.782, 0.0], [0.0, 0.0, 32.367]], "sites_fractional": [["Ga", 0.9708, 0.981, 0.4516], ["In", 0.2777, 0.2608, 0.4436], ["Ga", 0.019, 0.5129, 0.463], ["In", 0.2277, 0.7285, 0.4502], ["Ga", 0.537, 0.9927, 0.4564], ["In", 0.7251, 0.2312, 0.4622], ["Ga", 0.4851, 0.5226, 0.4662], ["In", 0.7211, 0.7425, 0.4565], ["As", 0.1112, 0.3757, 0.4129], ["As", 0.4069, 0.1193, 0.4073], ["As", 0.1068, 0.8727, 0.4089], ["As", 0.3814, 0.6229, 0.4081], ["As", 0.6127, 0.3843, 0.4182], ["As", 0.885, 0.1409, 0.4128], ["As", 0.6179, 0.8697, 0.4028], ["As", 0.8852, 0.6251, 0.4174], ["Ga", 0.9994, 0.2533, 0.3642], ["In", 0.2535, 0.0015, 0.3654], ["Ga", 0.9951, 0.7451, 0.3644], ["In", 0.2461, 0.4969, 0.3641], ["Ga", 0.5065, 0.2584, 0.3647], ["In", 0.7573, 0.0078, 0.3651], ["Ga", 0.4946, 0.7476, 0.3623], ["In", 0.7521, 0.4971, 0.3681], ["As", 0.1151, 0.125, 0.3185], ["As", 0.385, 0.375, 0.3185], ["As", 0.1151, 0.625, 0.3185], ["As", 0.385, 0.875, 0.3185], ["As", 0.6151, 0.125, 0.3185], ["As", 0.885, 0.375, 0.3185], ["As", 0.6151, 0.625, 0.3185], ["As", 0.885, 0.875, 0.3185], ["Ga", 0.0, 0.0, 0.273], ["In", 0.25, 0.25, 0.273], ["Ga", 0.0, 0.5, 0.273], ["In", 0.25, 0.75, 0.273], ["Ga", 0.5, 0.0, 0.273], ["In", 0.75, 0.25, 0.273], ["Ga", 0.5, 0.5, 0.273], ["In", 0.75, 0.75, 0.273], ["As", 0.1151, 0.375, 0.2275], ["As", 0.385, 0.125, 0.2275], ["As", 0.1151, 0.875, 0.2275], ["As", 0.385, 0.625, 0.2275], ["As", 0.6151, 0.375, 0.2275], ["As", 0.885, 0.125, 0.2275], ["As", 0.6151, 0.875, 0.2275], ["As", 0.885, 0.625, 0.2275], ["Ga", 0.0, 0.25, 0.182], ["In", 0.25, 0.0, 0.182], ["Ga", 0.0, 0.75, 0.182], ["In", 0.25, 0.5, 0.182], ["Ga", 0.5, 0.25, 0.182], ["In", 0.75, 0.0, 0.182], ["Ga", 0.5, 0.75, 0.182], ["In", 0.75, 0.5, 0.182], ["As", 0.1151, 0.125, 0.1365], ["As", 0.385, 0.375, 0.1365], ["As", 0.1151, 0.625, 0.1365], ["As", 0.385, 0.875, 0.1365], ["As", 0.6151, 0.125, 0.1365], ["As", 0.885, 0.375, 0.1365], ["As", 0.6151, 0.625, 0.1365], ["As", 0.885, 0.875, 0.1365], ["Ga", 0.0001, 0.0035, 0.0902], ["In", 0.2555, 0.2425, 0.0902], ["Ga", 0.0003, 0.4959, 0.0906], ["In", 0.2552, 0.7443, 0.0898], ["Ga", 0.5032, 0.0013, 0.0905], ["In", 0.7493, 0.2496, 0.0884], ["Ga", 0.4999, 0.5028, 0.0898], ["In", 0.7499, 0.7458, 0.0899], ["As", 0.1157, 0.3668, 0.0466], ["As", 0.3964, 0.1272, 0.0426], ["As", 0.1249, 0.8804, 0.0474], ["As", 0.3875, 0.6208, 0.0401], ["As", 0.6225, 0.3927, 0.044], ["As", 0.8867, 0.1262, 0.041], ["As", 0.6021, 0.8663, 0.0447], ["As", 0.8888, 0.6213, 0.0454], ["Ga", 0.9845, 0.2835, 0.9952], ["In", 0.2821, 0.9752, 0.9994], ["Ga", 0.026, 0.7417, 0.0041], ["In", 0.2482, 0.4872, 0.9987], ["Ga", 0.5015, 0.2754, 0.9995], ["In", 0.775, 0.9565, 0.0062], ["Ga", 0.4857, 0.7562, 0.9892], ["In", 0.7383, 0.5344, 0.9929], ["O", 0.5059, 0.5819, 0.6328], ["O", 0.0393, 0.5009, 0.8759], ["O", 0.1657, 0.2042, 0.7655], ["Sn", 0.8312, 0.2139, 0.5746], ["O", 0.4733, 0.3835, 0.5843], ["Sn", 0.4675, 0.7828, 0.5197], ["O", 0.2429, 0.0178, 0.7327], ["O", 0.3424, 0.604, 0.5853], ["O", 0.6203, 0.6315, 0.8862], ["Al", 0.7997, 0.8193, 0.8439], ["Sn", 0.0374, 0.0561, 0.5502], ["O", 0.3911, 0.3785, 0.4697], ["O", 0.4005, 0.0311, 0.9453], ["Al", 0.1756, 0.3566, 0.7544], ["O", 0.324, 0.3548, 0.7388], ["Sn", 0.5639, 0.6599, 0.6863], ["O", 0.0825, 0.0709, 0.8776], ["O", 0.0132, 0.2218, 0.5519], ["O", 0.2799, 0.2063, 0.5064], ["O", 0.5528, 0.6914, 0.5644], ["O", 0.1338, 0.6053, 0.4864], ["O", 0.5034, 0.309, 0.8876], ["O", 0.4505, 0.1851, 0.5535], ["O", 0.9904, 0.0142, 0.7809], ["O", 0.1943, 0.4298, 0.8013], ["O", 0.5424, 0.4338, 0.8073], ["O", 0.0469, 0.9642, 0.6045], ["O", 0.1053, 0.6081, 0.9797], ["O", 0.3721, 0.8993, 0.5618], ["Sn", 0.1828, 0.5447, 0.8513], ["Sn", 0.0329, 0.961, 0.8369], ["O", 0.5095, 0.0462, 0.6204], ["O", 0.3857, 0.5775, 0.7719], ["O", 0.8552, 0.8349, 0.7923], ["O", 0.5722, 0.0467, 0.8817], ["Sn", 0.4356, 0.3436, 0.6917], ["Al", 0.7712, 0.1562, 0.7236], ["O", 0.3959, 0.9576, 0.4832], ["O", 0.3686, 0.7954, 0.76], ["O", 0.174, 0.9048, 0.8133], ["Sn", 0.6822, 0.3603, 0.7978], ["O", 0.3814, 0.2035, 0.6499], ["O", 0.9172, 0.188, 0.72], ["Sn", 0.724, 0.7059, 0.5642], ["O", 0.7639, 0.2979, 0.5226], ["O", 0.8916, 0.6268, 0.9203], ["Sn", 0.8111, 0.776, 0.662], ["O", 0.1972, 0.4326, 0.9369], ["O", 0.3879, 0.0457, 0.819], ["Sn", 0.9769, 0.2733, 0.6687], ["O", 0.1772, 0.5561, 0.7278], ["O", 0.8835, 0.3794, 0.5828], ["O", 0.5536, 0.6711, 0.4774], ["O", 0.7032, 0.2832, 0.7421], ["O", 0.5924, 0.8829, 0.5], ["Sn", 0.16, 0.4708, 0.6702], ["O", 0.3291, 0.458, 0.6615], ["O", 0.9079, 0.1563, 0.6277], ["Sn", 0.3358, 0.3478, 0.9126], ["Al", 0.5442, 0.0513, 0.7218], ["O", 0.7442, 0.4012, 0.8537], ["Sn", 0.4665, 0.1676, 0.853], ["Al", 0.823, 0.4345, 0.5357], ["O", 0.8216, 0.8028, 0.7216], ["O", 0.2108, 0.0502, 0.5638], ["O", 0.3955, 0.7162, 0.6805], ["Sn", 0.3775, 0.3462, 0.531], ["O", 0.725, 0.4611, 0.9322], ["O", 0.2273, 0.6861, 0.8898], ["O", 0.7347, 0.5466, 0.5451], ["O", 0.0043, 0.554, 0.6664], ["Al", 0.2685, 0.6586, 0.7588], ["O", 0.8527, 0.7014, 0.6069], ["Sn", 0.919, 0.8088, 0.9256], ["Al", 0.2773, 0.0467, 0.9133], ["O", 0.0113, 0.2155, 0.9477], ["O", 0.8296, 0.3589, 0.6698], ["Sn", 0.525, 0.2287, 0.6092], ["O", 0.9497, 0.6251, 0.7569], ["O", 0.2028, 0.67, 0.8096], ["O", 0.4367, 0.7812, 0.8411], ["Sn", 0.3117, 0.8668, 0.7078], ["O", 0.3293, 0.4595, 0.864], ["O", 0.6211, 0.1868, 0.8175], ["Sn", 0.5204, 0.8021, 0.7896], ["O", 0.9278, 0.4219, 0.9745], ["O", 0.8602, 0.0607, 0.5457], ["O", 0.0908, 0.355, 0.7091], ["Al", 0.6331, 0.737, 0.9222], ["O", 0.4593, 0.1731, 0.7323], ["Sn", 0.0339, 0.6662, 0.6176], ["Sn", 0.766, 0.5575, 0.8796], ["O", 0.5238, 0.8308, 0.9358], ["O", 0.7799, 0.2092, 0.8965], ["O", 0.6073, 0.2324, 0.9617], ["Sn", 0.6619, 0.3157, 0.9132], ["Sn", 0.0745, 0.0858, 0.7319], ["O", 0.8065, 0.9959, 0.8491], ["Al", 0.9687, 0.0209, 0.6503], ["Al", 0.4872, 0.5486, 0.5772], ["Al", 0.3888, 0.0521, 0.6527], ["O", 0.7561, 0.817, 0.9012], ["O", 0.1816, 0.7691, 0.727], ["O", 0.8308, 0.9447, 0.6438], ["O", 0.6534, 0.856, 0.8251], ["Al", 0.3516, 0.6063, 0.6414], ["O", 0.5564, 0.9683, 0.7669], ["O", 0.9949, 0.7733, 0.6641], ["O", 0.6718, 0.9996, 0.953], ["O", 0.2191, 0.4221, 0.5441], ["O", 0.6279, 0.6725, 0.9726], ["O", 0.5797, 0.3106, 0.6609], ["O", 0.6663, 0.0807, 0.6905], ["Al", 0.0409, 0.0835, 0.9298], ["O", 0.0646, 0.5567, 0.5724], ["O", 0.8277, 0.93, 0.4644], ["O", 0.4462, 0.9697, 0.6938], ["O", 0.9705, 0.9669, 0.7055], ["O", 0.693, 0.8966, 0.576], ["O", 0.6154, 0.71, 0.7496], ["O", 0.3749, 0.2627, 0.8115], ["O", 0.7928, 0.7781, 0.5164], ["O", 0.4556, 0.5077, 0.524], ["Sn", 0.2744, 0.8045, 0.8437], ["O", 0.9137, 0.9944, 0.9313], ["Al", 0.2232, 0.7871, 0.9321], ["O", 0.6834, 0.1563, 0.5983], ["Sn", 0.2158, 0.6061, 0.5431], ["O", 0.6461, 0.0847, 0.4863], ["Sn", 0.792, 0.6742, 0.7672], ["O", 0.3165, 0.1837, 0.8915], ["O", 0.3193, 0.8032, 0.9744], ["Sn", 0.673, 0.0232, 0.8102], ["O", 0.079, 0.8051, 0.9475], ["O", 0.3899, 0.3614, 0.9707], ["Sn", 0.7657, 0.0491, 0.906], ["O", 0.7956, 0.6626, 0.831], ["O", 0.2786, 0.9427, 0.6481], ["O", 0.0656, 0.9901, 0.4968], ["O", 0.959, 0.4425, 0.5099], ["O", 0.2614, 0.9017, 0.8961], ["O", 0.1738, 0.0465, 0.9526], ["O", 0.1971, 0.6291, 0.645], ["Sn", 0.7139, 0.4352, 0.7022], ["Sn", 0.0482, 0.6696, 0.7129], ["O", 0.0813, 0.1269, 0.6709], ["O", 0.6421, 0.8125, 0.6559], ["O", 0.7755, 0.0427, 0.7601], ["O", 0.5478, 0.4824, 0.7091], ["Al", 0.5316, 0.9792, 0.9306], ["Sn", 0.3523, 0.0608, 0.5286], ["Sn", 0.3275, 0.136, 0.7714], ["Sn", 0.3799, 0.4309, 0.7993], ["Sn", 0.0274, 0.5096, 0.9373], ["Al", 0.8806, 0.9281, 0.7503], ["O", 0.8787, 0.815, 0.9855], ["O", 0.9534, 0.83, 0.8646], ["O", 0.7518, 0.495, 0.7612], ["O", 0.7301, 0.6091, 0.6822], ["Sn", 0.7434, 0.954, 0.5177], ["O", 0.0897, 0.3579, 0.6273], ["Sn", 0.6686, 0.987, 0.6295], ["O", 0.1418, 0.7561, 0.5766], ["Sn", 0.0552, 0.3838, 0.5652], ["Sn", 0.2179, 0.8992, 0.5929], ["O", 0.3118, 0.7193, 0.509]]}, "definitions": "The barrier for holes is the channel's valence edge less the insulator's, and that for electrons is the insulator's conduction edge less the channel's. By our own rule, the glass's valence edge passes over one filled level for every 20 anions, which in oxides usually puts it 0.2 to 0.7 eV under the highest, and with nitrogen can put it further. Its conduction edge passes over up to as many empty levels that are spread over fewer than ten atoms.", "notes_on_the_results": {"why_null": "Most of this design's stacks have no gap, so charge can cross their interfaces and pin the line-up. The mean barriers are left null, as are those of each stack with no gap."}, "run_times": ["r²SCAN and HSE06 on the channel's crystal in our DFT code (8 atoms): 279 s on 16 vCPUs (AMD EPYC).", "melt, quench and vibrations of the glass with PET-MAD, 6 runs (114 atoms): 1,437 to 2,734 s each on 4 vCPUs (AMD EPYC, Intel Xeon).", "r²SCAN relaxation of the glass in our DFT code, 6 runs (114 atoms): 235 to 470 s each on 16 vCPUs (AMD EPYC, Intel Xeon).", "levels of the glass in our DFT code, once with HSE06 and twice with dielectric-dependent PBE0, 6 runs (114 atoms): 297 to 503 s each on 16 vCPUs (AMD EPYC, Intel Xeon).", "melt and quench of the insulator on the channel with PET-MAD, 10 runs (254 atoms): 632 to 1,002 s each on 16 vCPUs (Intel Xeon).", "r²SCAN relaxation of the stack in our DFT code, 10 runs (254 atoms): 338 to 625 s each on 16 vCPUs (AMD EPYC, Intel Xeon)."]}